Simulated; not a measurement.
{"material": "amorphous Zn₇₉Si₂₁ oxide", "nominal_atomic_percent": {"O": 54.75, "Si": 9.5, "Zn": 35.75}, "how_its_cells_were_made": "The learned potential PET-MAD-S 1.6 cooled 6 melts of about 100 atoms (starting temperature 3500 to 4100 K) at 77 to 90 K/ps, with its pressure corrected to DFT's, to 45% of their starting temperature, and then to 300 K in a few ps. VASP, in r²SCAN+rVV10 without spin, then relaxed each glass's atoms and volume at 0 K. Springs kept the hot anions from pairing. So fast a quench leaves more disorder than a real glass has, and the composition may really crystallise or unmix.", "cell": "Number 1 of 6. One cell's values scatter about the glass's.", "atoms_in_the_cell": {"O": 53, "Si": 9, "Zn": 35}, "structure": {"method": "A learned potential's quench, last relaxed in r²SCAN+rVV10 by our DFT code.", "cubic_cell_side_angstrom": 10.56, "positions_angstrom": {"O": [[0.06, 1.58, 7.16], [7.4, 3.12, 2.4], [8.95, 4.63, 6.32], [1.06, 4.85, 6.25], [2.8, 4.59, 9.28], [7.42, 1.12, 6.6], [9.72, 2.25, 4.56], [6.58, 1.3, 4.04], [5.01, 1.68, 6.15], [6.72, 4.42, 4.89], [3.64, 7.31, 8.1], [7.64, 1.95, 9.72], [0.66, 5.84, 0.95], [0.78, 7.4, 7.73], [5.44, 4.37, 0.18], [8.62, 4.4, 0.21], [2.43, 8.68, 2.62], [0.06, 2.44, 0.99], [5.94, 8.84, 8.21], [9.63, 4.86, 3.08], [9.16, 8.27, 2.18], [4.05, 9.07, 10.12], [4.81, 3.17, 3.37], [5.65, 6.9, 9.8], [6.15, 6.54, 6.26], [9.7, 9.57, 7.98], [2.27, 10.26, 7.83], [3.5, 0.29, 3.75], [6.72, 6.24, 1.51], [8.43, 0.56, 1.97], [9.11, 7.36, 9.31], [5.56, 1.31, 1.61], [6.15, 3.94, 8.07], [7.2, 9.59, 0.2], [0.09, 10.47, 10.55], [0.22, 7.25, 4.27], [3.27, 8.05, 5.44], [4.95, 6.19, 3.92], [8.89, 7.45, 6.68], [2.25, 5.36, 3.94], [4.02, 6.36, 1.22], [7.56, 6.95, 4.21], [1.96, 1.55, 9.98], [1.83, 0.69, 1.93], [3.66, 4.63, 6.08], [2.52, 3.74, 1.82], [5.96, 9.72, 5.49], [8.69, 9.88, 5.0], [0.14, 4.45, 8.79], [0.91, 10.29, 4.22], [5.52, 8.83, 2.64], [2.14, 2.84, 4.74], [4.86, 1.63, 9.2]], "Si": [[6.19, 0.76, 5.58], [5.47, 5.94, 0.54], [2.15, 10.2, 3.17], [6.07, 2.3, 2.78], [4.76, 8.09, 9.0], [6.33, 6.02, 4.69], [2.25, 4.39, 5.25], [0.94, 1.12, 0.64], [9.8, 7.95, 7.92]], "Zn": [[8.75, 0.89, 3.78], [7.15, 3.87, 9.75], [1.62, 5.64, 8.05], [4.2, 6.54, 6.35], [4.5, 9.17, 4.36], [2.47, 5.33, 0.51], [3.08, 2.22, 3.01], [7.24, 5.04, 7.0], [9.85, 5.67, 10.08], [6.25, 0.74, 10.32], [7.39, 8.3, 9.37], [7.43, 8.42, 5.77], [9.11, 9.67, 0.8], [2.14, 7.29, 4.1], [5.04, 3.43, 5.44], [2.35, 8.57, 7.1], [3.5, 0.33, 9.07], [3.88, 4.96, 2.85], [8.63, 2.26, 0.84], [6.4, 1.95, 7.98], [9.16, 0.34, 6.62], [8.03, 4.91, 1.96], [6.64, 10.26, 2.07], [9.99, 6.13, 5.6], [7.25, 7.82, 2.5], [0.61, 4.04, 2.18], [4.01, 8.44, 1.42], [0.6, 0.21, 8.56], [8.65, 3.8, 4.49], [10.19, 3.45, 7.17], [1.33, 3.28, 9.62], [0.81, 1.5, 5.28], [9.96, 8.95, 3.98], [10.27, 6.67, 2.43], [4.43, 3.57, 9.21]]}}, "density": {"method": "The volume that VASP's r²SCAN+rVV10 gave after the learned potential's quench.", "known_error": "It was 4% from the measured density (root mean square) in 45 oxide glasses and dense films.", "g_per_cm3": 4.78}, "thermal_conductivity": {"method": "Calculated by the harmonic theory of Allen and Feldman, in r²SCAN+rVV10 without spin, by our plane-wave PAW DFT code. That relaxed the cell's atoms again at its volume, to 0.003 eV/Å, and found its force constants by perturbation theory, at 500 eV and Γ. They were interpolated to 4×4×4 wavevectors, with the long-ranged forces of the Born charges. A mode's diffusivity sums its couplings to the others by the heat flux, and we gave that sum's delta function a Gaussian's standard deviation of 1.1 meV, which is four spacings of the lower half of the modes. The modes have Bose–Einstein statistics, and the structure is frozen at every temperature. Anharmonicity, the long free paths of sound waves, any electrons' heat and a film's interfaces are left out.", "known_error": "It usually reads low, and it failed its check on films. For about 55 bulk oxide glasses at room temperature, it gave a median 0.8 of the measured value, and 0.65 to 1.1 for eight in ten. About a quarter of those were measured as diffusivities, which we multiplied by our own heat capacities. For 19 oxide and nitride films the median was 0.8 too, but that range was 0.5 to 1.6, and it predicted the changes between one laboratory's films no better than assuming none. In–Zn and In–Ga–Zn oxides read 0.45 to 0.75, and no oxide of Hf or Zr could be checked. Other temperatures are nearly unchecked, and the cold values can be much lower still, as Si₃N₄'s was at 100 K.", "at_300_k_w_per_m_k": 0.668, "along_x_y_and_z_at_300_k_w_per_m_k": [0.663, 0.708, 0.631], "by_temperature_w_per_m_k": {"100 K": 0.41, "150 K": 0.517, "200 K": 0.587, "250 K": 0.634, "300 K": 0.668, "400 K": 0.709, "500 K": 0.733, "600 K": 0.747}}, "dielectric_response": {"method": "Perturbation theory in r²SCAN+rVV10 by our DFT code, on a shifted 2×2×2 mesh, with the ions' part from the harmonic modes at Γ. One soft mode can dominate that part in a cell.", "known_error": "These weren't themselves checked against measurements. In 356 oxide cells both constants were a median 2% above those of a method in VASP, whose static constant erred by about 25% against measured oxides. That one was 1.6 to 1.8 times too high for five of nine films with much La or Zr, and only 0.4 to 0.6 of the four highest measured constants, those of Nb₂O₅, SrTa₂O₆, LaLuO₃ and a bismuth borate.", "electronic_dielectric_constant": 3.5, "static_dielectric_constant": 11.8, "mean_born_charges_e": {"O": -1.9, "Si": 3.1, "Zn": 2.08}}, "run_times": ["r²SCAN+rVV10 relaxation, perturbation theory with a field and Allen–Feldman sums in our DFT code (97 atoms): 490 s on 16 vCPUs (AMD EPYC)."]}